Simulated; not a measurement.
{"fragment": "CH3", "formula": "CH3", "covered_by": "O*, 16 in the cell, or 10.9 a nm²", "face": "θ-CuAl₂(001)", "about": "Part of a network of reactions for the thermal atomic layer deposition of CuAl2 on itself. The slab was cut from the crystal at rev-vdW-DF2's lattice (a = 6.044, c = 4.870 Å), and is 7.1 Å thick, with its lowest 55% of atoms held and Al outermost. In rev-vdW-DF2 it had the lowest surface energy of 29 endings of 9 low-index faces that aren't polar, each in its smallest cell, at chemical potentials midway between those of the film's equilibria with its two neighbouring solids. In rev-vdW-DF2's tests of this slab with Cl, CO and an adatom, a finer k-mesh than the energies' moved an energy of adsorption by up to 0.07 eV (5.8%), a wider cell (where the site was the same) by 0.02 eV (1.8%), and more held layers by 0.10 eV (8.0%), where the percentages are of those energies' mean size. The film is taken to be this form of the crystal, though it may grow in another, or be amorphous.", "method": "Plane-wave PAW DFT in our DFT code. rev-vdW-DF2 made the structures and vibrations, from starts that learned potentials proposed, and r²SCAN+rVV10, optB88-vdW and RPBE are single points on those structures. optB88-vdW is close kin to rev-vdW-DF2, so their agreement shows little. RPBE has no dispersion, so it binds large fragments too weakly, to the slab and to each other. A star marks what is adsorbed. Energies are electronic, with no zero-point energy unless they say so. PET-MAD ran with D3 dispersion. The slab is Al64Cu24, with its lowest 48 atoms held, in a cell of 1.46 nm² by 25 Å, with a dipole correction. Its k-mesh is 3×3 for structures and 3×3 for energies, which are extrapolated from a Gaussian smearing of 0.2 eV. Each energy had a search for lower electronic states. rev-vdW-DF2's also tested for a magnet, and the other methods have spin only where it found one. In a bond or a structure the slab's atoms are marked (s) and the layer's (l), and z is from the slab's highest atom under the layer alone. Atoms count as bonded within 1.22 times the sum of their covalent radii plus 0.1 Å, and hollows of different stacking aren't told apart. Wavenumbers are with the slab held still, so by the reduced mass the stretch of a bond to one of its atoms is too low, by up to about half where that atom is much the lighter. The layer is held still too, so the stretch of a heavy atom's bond to one of its light atoms can be several times too low. The layer's copies are spectators, and whatever the equation names is added to them. Every structure has that same count, which stay whole on the slab but are arranged anew, and its energy is taken against the layer alone, as its own search arranged it, which needn't be the lowest way. What is added can squeeze the spectators into the rest of a small cell, which can cost more than on a wide face at this coverage. Only a metal atom that is added, bare or in a complex, may bond to spectators, and not if one of its ligands is their like. Any other bond to one counts as another species, and so as another step. Whether such a layer would form, or last at a process's temperature, isn't tested here.", "the_layer_alone_in_rev-vdW-DF2": {"copies_by_their_bonds": {"O to 3 Al": 11, "O to 2 Al": 4, "O to 2 Al and 1 Cu": 1}, "it_rebuilds_the_face": "It moves atoms of the slab by up to about 1.8 Å."}, "known_errors": ["Against 9 binding energies of H, O and small molecules on Ru, Rh and Ir, derived from measurements, the mean absolute error was 0.33 eV (29% of the mean size) in rev-vdW-DF2, 0.49 (43%) in r²SCAN+rVV10, 0.33 (29%) in optB88-vdW and 0.29 (25%) in RPBE. In rev-vdW-DF2, all of them were too strong. RPBE's error is mostly that of NH₃ and two alkanes, which it binds too weakly or not at all. In rev-vdW-DF2, 7 differences between them of over 0.2 eV (0.61 on average) were 25% off, and 100% had the right sign. So rev-vdW-DF2 missed our pass mark (0.2 eV and 25%, with differences under 50% off and 85% right in sign). Trends between faces are barely tested. No measured case had a halogen, a precursor or a large ligand, or was on Mo or a compound.", "That check is of clean faces. Among spectators only two values were checked, water's binding among O on Ru and CO's barrier to burning among O on Rh (with 0.44 of a layer, against the measured 0.5), and the mean absolute error was 0.18 eV (20% of the mean size) in rev-vdW-DF2, 0.33 (37%) in r²SCAN+rVV10, 0.18 (21%) in optB88-vdW and 0.27 (30%) in RPBE. These are too few for a pass.", "A lower arrangement may exist. A fragment that is no step's reactant has seldom had such a start.", "Of 161 random states and tops on covered faces, a search twice as long from another seed found one lower by over 0.1 eV for 29 (18%), by 1.12 eV at most, and only a higher one for 25. It found one for 1 of the 2 that had none.", "In 14 random cases with no spin in the narrower cells, VASP's r²SCAN+rVV10 gave the saddles' heights over their two ends within 0.008 eV of this program's on average (1.0% of their mean size), and 0.04 eV at worst."], "search": "The learned potential PET-MAD relaxed 64 starts, and then 48 changes to the lowest. Some were set aside, as one of the slab's atoms left its site (4 starts). Another learned potential relaxed the lowest again. DFT relaxed 2 of the proposed structures.", "reaction": "CH3(g) → CH3*", "its_energy_eV": {"covered": {"rev-vdW-DF2": -2.75, "r²SCAN+rVV10": -2.8, "optB88-vdW": -2.84, "RPBE": -2.22, "range": "0.62 eV, 23% of their mean size (0.09 eV without RPBE)", "signs": "agree"}, "clean": {"rev-vdW-DF2": -2.27, "r²SCAN+rVV10": -2.11, "optB88-vdW": -2.3, "RPBE": -1.95}}, "rise_from_the_clean_face_eV": {"rev-vdW-DF2": -0.48, "r²SCAN+rVV10": -0.7, "optB88-vdW": -0.54, "RPBE": -0.27, "range": "0.43 eV, 86% of their mean size (0.22 eV without RPBE)", "signs": "agree"}, "in_rev-vdW-DF2": {"bonded": "C to 1 Al", "bonded_on_the_clean_face": "C to 1 Al", "bonds_to_the_slab_Å": {"C1–Al(s)": [1.97]}, "own_bonds_Å": {"C1–H2": 1.1, "C1–H3": 1.1, "C1–H4": 1.1}, "bader_charge_e": -0.72, "bader_charges_e": {"C1": -0.7, "H2": -0.01, "H3": 0.0, "H4": -0.01}, "work_function_eV": {"the_layer_alone": 4.5, "with_it": 4.44}, "to_the_nearest_spectators_Å": ["H2–O(l) 3.07", "H4–O(l) 3.08", "C1–O(l) 3.09"], "structure_Å": "C1 0.00 0.00 1.63; H2 -0.65 0.88 1.75; H3 0.71 0.00 2.48; H4 -0.64 -0.89 1.74; Al(s) 1.09 0.01 -0.01; O(l) -0.50 3.01 -0.46; O(l) -0.51 -3.04 -0.46; O(l) 2.12 -1.50 -0.04"}, "doubts": ["Some of these results are doubtful; see the notes after them."], "notes_on_the_results": {"doubts": ["CH3*, with the layer, moves an atom of the slab by about 2.04 Å, so it doesn't simply lie on the face as that was cut.", "In rev-vdW-DF2 1 of 2 starts of CH3* didn't stay as they were. The lowest of those moved an atom of the surface by 2.4 Å, 0.11 eV above the given state."]}, "run_times": ["a search for a fragment's layers with the learned potential PET-MAD (120 atoms): 2,505 s on 16 vCPUs (AMD EPYC).", "anneals by molecular dynamics, and relaxations with a learned potential, and not DFT (104 atoms): 102 s on one shared H100.", "relaxations with a learned potential, and not DFT, 2 runs (104 to 108 atoms): 1 to 2 s each on one shared H100.", "rev-vdW-DF2 relaxation of a slab in our DFT code, 7 runs (104 to 108 atoms): 111 to 259 s each on 16 vCPUs (AMD EPYC, Intel Xeon).", "rev-vdW-DF2 single point on a slab in our DFT code, with a search for lower electronic states, 4 runs (104 to 108 atoms): 46 to 333 s each on 16 vCPUs (AMD EPYC).", "a search for a fragment's poses with the learned potential PET-MAD (92 atoms): 115 s on 16 vCPUs (AMD EPYC).", "a search for a fragment's poses among spectators with the learned potential PET-MAD (108 atoms): 500 s on 16 vCPUs (Intel Xeon).", "r²SCAN+rVV10 single point on a slab in our DFT code, with a search for lower electronic states, 2 runs (104 to 108 atoms): 159 to 188 s each on 16 vCPUs (AMD EPYC).", "optB88-vdW single point on a slab in our DFT code, with a search for lower electronic states, 2 runs (104 to 108 atoms): 53 to 71 s each on 16 vCPUs (AMD EPYC).", "RPBE single point on a slab in our DFT code, with a search for lower electronic states, 2 runs (104 to 108 atoms): 34 to 70 s each on 16 vCPUs (AMD EPYC, Intel Xeon).", "rev-vdW-DF2 force constants of an adsorbate by finite differences in our DFT code (108 atoms): 980 s on 16 vCPUs (Intel Xeon)."]}